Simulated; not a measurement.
{"formula": "SrMgAg2Al2", "space_group": "P-3m1", "property": "Bader charges", "method": {"name": "r²SCAN, with Bader's analysis of the density", "program": "our DFT code", "known_error": "In our tests on over 100 crystals, our DFT code's and VASP's mean charges of an element differed by 0.01 e in the median, and by about 0.3 e at most, in perchlorates, where our DFT code's match a calculation with all the electrons."}, "notes": ["A Bader charge is not an oxidation state: in a salt it's usually smaller, and in an alloy it also counts how the atoms share the space.", "Our own script averages the atoms' charges, and gives any maximum of the density on a bond between two like atoms of a non-metal or metalloid to those atoms.", "Electrons between the atoms, as in an electride, count as an atom's unless the density has a maximum there."], "structure": {"cell": {"a": 4.534, "c": 7.574}, "sites": [["Sr", "1a", 0, 0, 0], ["Mg", "1b", 0, 0, 0.5], ["Ag", "2d", "1/3", "2/3", 0.3199], ["Al", "2d", "1/3", "2/3", 0.6896]], "relaxed_in": "r²SCAN", "starting_structure": "a calculated one from the Alexandria database"}, "values": {"mean_charges_e": {"Sr": 1.4, "Mg": 1.57, "Ag": -1.93, "Al": 0.45}, "mean_basin_volumes_Å3": {"Sr": 21.4, "Mg": 6.3, "Ag": 33.6, "Al": 19.9}}, "ground_state": {"method": "r²SCAN", "program": "our DFT code", "energy_above_hull_meV_per_atom": 32, "magnetic_order": "none"}, "run_times": {"this_property": ["Our DFT code, r²SCAN single point with Bader charges (6 atoms, 847 k-points): 15 s on 4 vCPUs (AMD EPYC)."]}}